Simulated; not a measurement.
{"formula": "C8H9BrN2O4", "space_group": "P-1", "property": "band gap", "method": {"name": "HSE06, without phonons or spin–orbit coupling, but for the values that name the coupling", "program": "dft", "known_error": ""}, "notes": ["Coordinates of k are in the reciprocal axes of the conventional cell."], "values": {"band_gap_eV": 3.06, "gap_type": "direct", "valence_top_at": "Γ", "conduction_bottom_at": "Γ", "least_direct_gap_eV": 3.06, "band_gap_with_spin_orbit_eV": 3.06}, "structure": {"cell": {"a": 7.32, "b": 7.493, "c": 9.236, "alpha": 98.13, "beta": 105.99, "gamma": 92.45}, "sites": [["C", "2i", 0.0107, 0.204, 0.0983], ["C", "2i", 0.0156, 0.3006, 0.8805], ["C", "2i", 0.0986, 0.2021, 0.6429], ["C", "2i", 0.1031, 0.3604, 0.766], ["C", "2i", 0.171, 0.7127, 0.1161], ["C", "2i", 0.1772, 0.7727, 0.9774], ["C", "2i", 0.3409, 0.7946, 0.9209], ["C", "2i", 0.4517, 0.8464, 0.7127], ["H", "2i", 0.0251, 0.4675, 0.715], ["H", "2i", 0.0471, 0.85, 0.4216], ["H", "2i", 0.0696, 0.1587, 0.2061], ["H", "2i", 0.1737, 0.0903, 0.6877], ["H", "2i", 0.2507, 0.4142, 0.8218], ["H", "2i", 0.2662, 0.2381, 0.0359], ["H", "2i", 0.3911, 0.8808, 0.5998], ["H", "2i", 0.4427, 0.0459, 0.2176], ["H", "2i", 0.4838, 0.2816, 0.2966], ["O", "2i", 0.2163, 0.4102, 0.5156], ["O", "2i", 0.2309, 0.1251, 0.4433], ["O", "2i", 0.2944, 0.8293, 0.777], ["O", "2i", 0.4945, 0.2195, 0.0064], ["N", "2i", 0.122, 0.2471, 0.0121], ["N", "2i", 0.1895, 0.2513, 0.5254], ["Br", "2i", 0.3717, 0.6495, 0.2697]], "relaxed_in": "r²SCAN+rVV10", "starting_structure": "a measured one from the Crystallography Open Database"}, "ground_state": {"method": "r²SCAN+rVV10", "program": "dft", "energy_above_hull_meV_per_atom": 383, "band_gap_eV": 2.07, "magnetic_order": "none"}, "notes_on_the_results": {"notes": ["The valence bands are as high at the zone-boundary point k = (0, 0, 0.5), to within 0.01 eV.", "Spin–orbit coupling doesn't change the gap in r²SCAN on this structure, and so is taken not to change HSE06's."]}, "run_times": {"this_property": ["HSE06 single point with band energies (48 atoms, 24 k-points, bands at 4 k-points): 22 s on 32 vCPUs (AMD EPYC).", "r²SCAN single point, 2 runs (48 atoms): 5 s (24 k-points) and 18 s (96 k-points) on 16 vCPUs (AMD EPYC).", "r²SCAN single point with band energies, 2 runs (48 atoms, 24 k-points): 8 s (bands at 15 k-points) and 26 s (bands at 106 k-points) on 16 vCPUs (AMD EPYC).", "r²SCAN+SOC single point with band energies (48 atoms, 24 k-points, with a search for the band edges over many further k-points): 23 s on 16 vCPUs (AMD EPYC).", "Together these used 33 vCPU-minutes.", "Of these, the runs added for a study of the band edges with spin–orbit coupling (methods run: r²SCAN, r²SCAN+SOC) used 21 vCPU-minutes.", "A calculation may also rest on runs that weren't added for it."]}}